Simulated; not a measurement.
{"formula": "C6H16N6NiS2", "space_group": "P-1", "property": "Bader charges", "method": {"name": "r²SCAN+rVV10, with Bader's analysis of the density", "program": "our DFT code", "known_error": "In our tests on over 100 crystals, our DFT code's and VASP's mean charges of an element differed by 0.01 e in the median, and by about 0.3 e at most, in perchlorates, where our DFT code's match a calculation with all the electrons."}, "notes": ["Sites are numbered by element in the order of the structure's list, and are given only where an element's atoms differ by 0.05 e or more.", "A Bader charge is not an oxidation state: in a salt it's usually smaller, and in an alloy it also counts how the atoms share the space.", "Our own script averages the atoms' charges, and gives any maximum of the density on a bond between two like atoms of a non-metal or metalloid to those atoms."], "caution": "The crystal's structure or ground state is in some doubt; see the notes after the results.", "values": {"mean_charges_e": {"Ni": 0.71, "C": 0.55, "N": -0.98, "H": 0.15, "S": -0.26}, "charges_of_unlike_sites_e": {"C1": 0.28, "C2": 0.28, "C3": 1.08, "N1": -0.73, "N2": -0.92, "N3": -1.3, "H1": 0.03, "H2": 0.04, "H3": 0.07, "H4": 0.04, "H5": 0.03, "H6": 0.07, "H7": 0.48, "H8": 0.44}, "mean_basin_volumes_Å3": {"Ni": 15.0, "C": 7.9, "N": 12.8, "H": 5.5, "S": 27.4}}, "structure": {"cell": {"a": 5.533, "b": 7.132, "c": 7.628, "alpha": 71.08, "beta": 89.24, "gamma": 82.6}, "sites": [["Ni", "1a", 0, 0, 0], ["C", "2i", 0.1056, 0.8114, 0.3749], ["C", "2i", 0.2048, 0.3293, 0.7465], ["C", "2i", 0.3498, 0.8495, 0.7661], ["N", "2i", 0.1085, 0.1424, 0.7542], ["N", "2i", 0.3008, 0.0387, 0.6749], ["N", "2i", 0.4885, 0.2666, 0.3019], ["H", "2i", 0.0489, 0.7398, 0.5162], ["H", "2i", 0.0635, 0.4333, 0.7784], ["H", "2i", 0.1742, 0.9501, 0.367], ["H", "2i", 0.2479, 0.7137, 0.3356], ["H", "2i", 0.2703, 0.3971, 0.6073], ["H", "2i", 0.3559, 0.2928, 0.847], ["H", "2i", 0.4029, 0.1965, 0.4204], ["H", "2i", 0.406, 0.3959, 0.2114], ["S", "2i", 0.2006, 0.7339, 0.9674]], "relaxed_in": "r²SCAN+rVV10", "starting_structure": "a measured one from the Crystallography Open Database"}, "ground_state": {"method": "r²SCAN+rVV10", "program": "our DFT code", "energy_above_hull_meV_per_atom": 196, "magnetic_order": "none"}, "notes_on_the_results": {"notes": ["The remaining notes are on the crystal's structure and ground state.", "Its volume ends 5% smaller than in the measured structure from which it began. The calculation leaves out thermal and zero-point expansion.", "In our tests on crystals of molecules, so narrow a gap in r²SCAN+rVV10 was typically 40 to 50% narrower than HSE06's."]}, "run_times": {"this_property": ["Our DFT code, r²SCAN+rVV10 single point with Bader charges (31 atoms, 144 k-points): 19 s on 16 vCPUs (Intel Xeon)."]}}